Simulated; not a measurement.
{"formula": "PdSnF6", "space_group": "R-3", "property": "dielectric response", "method": {"name": "r²SCAN finite displacements for the vibrations and the Born charges, by forces and Berry phases, and HSE06 perturbation theory for the electronic permittivity, at 0 K, in its magnetic order", "program": "dft", "known_error": "In our tests of this method on magnetic insulators in which HSE06 gave a value, most of them with a U, the electronic permittivity was typically 5% from the measured one (12 crystals, whose mean errors reached 10%), and the static one typically 7% (15, many measured at room temperature, whose mean errors reached 21%), but no tested crystal had a moment on a 4d or 5d metal."}, "notes": ["Perturbation theory here doesn't take r²SCAN with spin, so the electronic permittivity is HSE06's, on the same structure.", "The indices and the reflectance, at normal incidence, hold well below the gap and above the vibrations, and the polarisability is by Clausius and Mossotti's relation. A single permittivity is a mean over directions, and the single index and the reflectance follow from the mean electronic permittivity. The principal indices are listed lowest first, and the birefringence is their spread.", "Tensors have x along a and y in the plane of a and b, and a Born tensor is that of the atom at its site's listed position, with a row for each direction of the field.", "The listed frequencies are harmonic, at Γ and transverse, with each degenerate set given once. Stability away from Γ wasn't calculated.", "The values leave out spin–orbit coupling.", "The remaining notes are on the crystal's structure and ground state.", "r²SCAN can choose the wrong magnetic order, or give one to a crystal that really has none."], "caution": "The crystal's structure or ground state is in some doubt; see the notes after the results.", "values": {"static_permittivity": 5.14, "electronic_permittivity": 2.42, "ionic_permittivity": 2.72, "refractive_index": 1.56, "principal_refractive_indices": [1.546, 1.546, 1.579], "birefringence": 0.033, "reflectance_below_the_gap": 0.047, "electronic_polarisability_Å3_per_formula_unit": 8.67, "static_permittivity_tensor": [[4.87, 0, 0], [0, 4.87, 0], [0, 0, 5.7]], "electronic_permittivity_tensor": [[2.39, 0, 0], [0, 2.39, 0], [0, 0, 2.49]], "born_charges_e": [{"site": "Pd", "mean": 2.39, "tensor": [[2.31, -0.21, 0], [0.21, 2.31, 0], [0, 0, 2.56]]}, {"site": "Sn", "mean": 4.1, "tensor": [[4.0, 0.56, 0], [-0.56, 4.0, 0], [0, 0, 4.3]]}, {"site": "F", "mean": -1.08, "tensor": [[-1.2, -0.37, 0.54], [-0.25, -0.9, 0.32], [0.52, 0.34, -1.14]]}], "infrared_active_frequencies_cm-1": [142, 155, 170, 204, 296, 302, 538, 539], "permittivity_that_each_adds": [0.38, 0.28, 0.34, 0.47, 0.05, 0.52, 0.27, 0.42], "other_optical_frequencies_cm-1": [124, 211, 254, 277, 468, 592], "highest_polar_longitudinal_frequency_cm-1": 629}, "structure": {"cell": {"a": 5.182, "c": 14.554}, "sites": [["Pd", "3a", 0, 0, 0], ["Sn", "3b", 0, 0, 0.5], ["F", "18f", 0.0182, 0.3605, 0.2454]], "relaxed_in": "r²SCAN", "starting_structure": "a calculated one, made by putting other elements into a structure from the Materials Project or the Crystallography Open Database and relaxing it with the learned potential PET-OMat"}, "ground_state": {"method": "r²SCAN", "program": "dft", "energy_above_hull_meV_per_atom": 0, "magnetic_order": "antiferromagnetic"}, "notes_on_the_results": {"notes": ["Of the 2.72 that the ions add to the mean permittivity, 0.52 comes from the vibration at 302 cm⁻¹ (kinetic energy 63% F, 20% Pd and 17% Sn), 0.47 from that at 204 cm⁻¹ (69% F and 31% Sn) and 0.42 from that at 539 cm⁻¹ (85% F and 15% Sn). The lowest vibration that adds 0.1 or more is at 142 cm⁻¹ (81% F and 18% Pd), and adds 0.38. The polar vibrations' mean frequency, weighted by what each adds and taken over inverse squares, is 210 cm⁻¹.", "The lowest optical vibration's kinetic energy is 100% F, and the highest one's 100% F.", "The structure's symmetry forbids piezoelectricity.", "For comparison, the crystal was relaxed again and calculated wholly in PBEsol, with a U of 3.5 eV on Pd. Its volume there is 1.9% larger. Its gap on the k-mesh is then 2.76 eV. That gives a mean electronic permittivity of 2.75 and a static one of 5.56, with the lowest vibration at 114 cm⁻¹. That relaxation, and any run in PBEsol with phonons or Berry phases, count in this record's times, but not in its values.", "The remaining notes are on the crystal's structure and ground state.", "Without a U, the gap in r²SCAN of a compound with moments on an open d shell can be several times too narrow."]}, "run_times": {"this_property": ["r²SCAN finite-difference Γ-point phonons with their ground state (16 atoms, 81 k-points, spin-polarised): 90 s on 16 vCPUs (AMD EPYC).", "r²SCAN single point with Berry-phase polarisation, 9 runs (16 atoms, 6×6×6 k-mesh, spin-polarised): 8 to 35 s each on 16 vCPUs (AMD EPYC), summing to 4.5 min.", "HSE06 single point (16 atoms, 25 k-points, spin-polarised): 13 s on 16 vCPUs (AMD EPYC).", "HSE06 DFPT permittivity and Born charges with their ground state (16 atoms, 25 k-points, further k-points of its own for the field's response, spin-polarised): 75 s on 32 vCPUs (AMD EPYC).", "PBEsol+U single point (16 atoms, 49 k-points, spin-polarised): 8 s on 4 vCPUs (AMD EPYC).", "PBEsol+U single point (16 atoms, 196 k-points, spin-polarised): 8 s on 16 vCPUs (AMD EPYC).", "PBEsol+U relaxation (16 atoms, 49 k-points, spin-polarised, 6 steps): 7 s on 16 vCPUs (AMD EPYC).", "PBEsol+U single point with band energies, 2 runs (16 atoms, 196 k-points, spin-polarised): 8 s (bands at 10 k-points) and 12 s (bands at 47 k-points) on 16 vCPUs (AMD EPYC).", "PBEsol+U DFPT Γ-point phonons, permittivity and Born charges with their ground state (16 atoms, 64 k-points, further k-points of its own for the field's response, spin-polarised): 43 s on 16 vCPUs (AMD EPYC).", "Together these used 2.7 vCPU-hours."]}}